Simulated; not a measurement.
{"property": "migration barrier of a dopant or an impurity", "host": "Co", "host_structure": "hcp", "guest": "Zr", "defect": "Zr on a site of Co, paired with a vacancy of Co", "definition": "The highest point of the lowest path that was found on which the guest can travel without end in at least one direction, counted from the defect's lowest form (a form is a relaxed local minimum). As for diffusion in equilibrium, the path needn't pass through that form, though a guest that starts there has to get out of it first. Only paths on which the vacancy stays within 3.5 Å of the guest's site count, so the path has any way that the vacancy needs round the guest as well as their exchange. It leaves out the energy to form the vacancy.", "method": "Plane-wave PAW DFT in our DFT code, on the host's r²SCAN lattice, with the supercell fixed and all atoms free. Forms were relaxed from many starts and joined by climbing-image elastic bands, in r²SCAN at 420 eV, in 96 sites with 2×2×2 k-points. In all it took 15 relaxations and 20 bands in r²SCAN. r²SCAN's barrier is from single points on the deciding structures, at 520 eV with 5×5×4 k-points. The moments were free, from one start in which none was reversed. There is no zero-point, thermal, spin–orbit or added dispersion term.", "known_errors": "r²SCAN missed 10 measured activation energies of solutes in Cu and Al by 0.23 eV on average (at worst 0.56 too low). No other host was checked. The search can miss a lower form or path. A second one, with other random starts and twice the effort, moved 3 of 97 barriers by over 0.1 eV. VASP, on the same structures, came within 0.02 eV of 18 r²SCAN barriers of closed-shell defects in hosts with a gap, on average, and 0.11 at worst.", "doubts": ["In r²SCAN this host's supercell distorts by itself, as its close-packed layers shift by about 0.02 Å into pairs, which gains about 0.3 eV. That is probably the functional's error. The resting form and the saddle needn't keep the same amount of it, so the barrier and any activation energy may be off by a part of that gain."], "migration_barrier_eV": {"r2SCAN": null}, "why_null": {"r2SCAN": "With this defect the whole supercell can distort to a lower energy, so the host's structure isn't stable around it."}, "path": {"about": "Structures and energies here are r²SCAN's as relaxed, before the final single points, and energies count from form A. A letter stands for all of a form's copies by symmetry, and a hop may be taken either way. Up to five of the lowest forms are listed, with those on the path. Other atoms than those named may lie well off their sites.", "forms": {"A": {"r2SCAN_energy_eV": 0.0, "is": "Zr between the sites, which leaves two sites empty, 2.5 Å apart. Nearest to the guest are 4 Co at 2.43 to 2.44 Å and 4 Co at 2.79 Å."}, "B": {"r2SCAN_energy_eV": 0.23, "is": "Zr 0.8 Å from a site of Co, with a site of Co empty 2.5 Å from its own. Nearest to the guest are 6 Co at 2.45 to 2.67 Å and at least 6 Co at 2.91 to 2.95 Å."}, "C": {"r2SCAN_energy_eV": 1.0, "is": "Zr on a site of Co, with a site of Co empty 3.5 Å from its own. Nearest to the guest are 12 Co at 2.57 to 2.63 Å."}}, "hops": [{"hop": 1, "between": ["A", "C"], "largest_moves": "Co by 2.5 Å and Zr by 1.3 Å", "r2SCAN_energies_along_it_eV": [0.0, 0.1, 0.23, 0.45, 0.96, 1.46, 1.28, 1.11, 1.0], "is_the_highest": true, "its_moments_or_occupations_change_on_the_way": true}], "a_sequence_of_hops_that_repeats": [1, 1], "at_the_highest_saddle": "Nearest to the guest are 12 Co at 2.55 to 2.68 Å.", "r2SCAN_top_of_the_lowest_path_found_that_passes_through_A_as_relaxed_eV": 1.46}, "r2SCAN_as_relaxed_by_sites_in_the_supercell_eV": {"96": 1.45}, "structures": {"about": "The cells are the host's r²SCAN ones. The atoms are those within 4.5 Å of the guest, in Å from it, as r²SCAN relaxed them. The saddle needn't lie beside the lowest form.", "space_group": "P6_3/mmc (194)", "conventional_cell_ang": [[2.472, 0.0, 0.0], [-1.236, 2.141, 0.0], [0.0, 0.0, 4.018]], "supercell_ang": [[9.887, 0.0, 0.0], [-4.944, 8.563, 0.0], [0.0, 0.0, 12.053]], "lowest_form": ["Zr 0.00 0.00 0.00", "Co -2.11 -0.39 1.16", "Co -0.72 2.02 1.16", "Co 0.72 -2.02 -1.16", "Co 2.11 0.39 -1.16", "Co 0.69 2.50 -1.02", "Co 1.82 1.84 1.02", "Co -0.68 -2.50 1.02", "Co -1.82 -1.84 -1.02", "Co -0.68 0.39 2.96", "Co 0.68 -0.40 -2.96", "Co -1.76 2.42 -0.99", "Co -2.98 0.32 -0.99", "Co 2.98 -0.32 0.99", "Co 1.77 -2.42 0.99", "Co -1.75 -0.37 -2.92", "Co -0.56 1.70 -2.92", "Co 0.56 -1.70 2.92", "Co 1.75 0.37 2.92", "Co -3.12 1.80 1.03", "Co 3.13 -1.80 -1.04", "Co 1.91 1.78 -3.03", "Co -0.58 -2.54 -3.03", "Co -1.91 -1.78 3.03", "Co 0.58 2.54 3.03", "Co -3.15 -2.51 1.01", "Co 0.60 3.98 1.01", "Co -0.60 -3.98 -1.01", "Co 3.15 2.51 -1.01", "Co -3.19 0.43 3.06", "Co -1.96 2.55 3.06", "Co 3.19 -0.43 -3.06", "Co 1.96 -2.55 -3.06"], "highest_saddle": ["Zr 0.00 0.00 0.00", "Co 2.55 -0.04 -0.06", "Co 1.21 2.24 -0.06", "Co -0.09 1.46 2.09", "Co -1.34 2.21 -0.04", "Co -1.31 -2.23 0.03", "Co 1.27 -2.28 -0.09", "Co 1.22 -0.76 -2.19", "Co -0.06 1.46 -2.18", "Co -2.63 0.00 -0.06", "Co -1.34 -0.74 -2.14", "Co -1.53 -0.68 2.06", "Co 0.52 -1.65 2.05", "Co 2.33 1.32 1.91", "Co 2.38 1.39 -2.03", "Co -0.06 -2.82 -2.07", "Co -2.55 1.46 1.92", "Co -2.51 1.41 -2.05", "Co -0.07 -0.03 3.95", "Co -0.08 -0.01 -4.07", "Co 3.58 -0.75 1.95", "Co 3.64 2.15 -0.04", "Co 1.21 3.55 1.97", "Co -0.06 -4.26 0.00", "Co -1.27 3.57 1.96", "Co 3.67 -0.73 -2.08", "Co 3.69 -2.17 -0.05", "Co -2.50 -2.87 1.97", "Co 2.48 -2.89 1.98", "Co -0.05 4.30 -0.03", "Co 1.20 3.56 -2.11", "Co 2.45 -2.88 -2.08", "Co -1.28 3.57 -2.08", "Co -3.76 -2.14 -0.02", "Co -2.52 -2.87 -2.05", "Co -3.80 2.16 -0.04", "Co -3.78 -0.72 -2.09", "Co -3.87 -0.71 1.96"]}, "warnings_in_any_run_including_those_set_aside": {"cutoff_below_recommended": "The cutoff of 420 eV is below the recommended 500 eV.", "changed_orbitals": "An atom's p, d or f electrons moved to other orbitals or atoms between two SCF runs.", "neb_electronic_states": "The barrier may be based on energies from two different electronic states.", "neb_end_point": "The last end point is roughly 0.030 eV above its minimum, with a residual force of 0.066 eV/Å, so the barrier from this end point is underestimated."}, "run_times": ["a stretch of the search, which is many r²SCAN relaxations and elastic bands, in our DFT code, 4 runs (95 atoms): 2,631 to 6,469 s each on 32 vCPUs (AMD EPYC).", "r²SCAN single point, at the higher cutoff and on the finer mesh, in our DFT code, 5 runs (95 atoms): 557 to 601 s each on 16 vCPUs (AMD EPYC).", "r²SCAN single point, at the higher cutoff and on the finer mesh, in our DFT code, 5 runs (95 atoms): 506 to 740 s each on 32 vCPUs (AMD EPYC).", "r²SCAN relaxation and single point of a cell without the pair, in our DFT code, 3 runs (95 to 96 atoms): 657 to 959 s each on 16 vCPUs (AMD EPYC).", "r²SCAN relaxation and single point of a cell without the pair, in our DFT code, 3 runs (95 to 96 atoms): 546 to 807 s each on 32 vCPUs (AMD EPYC)."]}